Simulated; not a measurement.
{"formula": "ScPtAl4", "space_group": "Cmcm", "property": "relaxed structure and formation energy", "method": {"name": "r²SCAN", "program": "dft", "known_error": "On alloys and other crystals with few anions or none in our tests, it missed measured formation enthalpies by 0.05 eV per atom and volumes by 1.5% on average. Its competing phases and elements may have used any of our builds. Put on one zero, their energies agreed within 0.13 meV per atom in nine of ten, but about one magnetic run in fifty ended in another state."}, "notes": ["A learned potential took the relaxation's first steps, and DFT finished it. No distortion of lower symmetry was looked for, except any that an order of spins or orbitals brings, so the crystal may be unstable against one.", "The values with spin–orbit coupling rest on a further run, with no atom moved. All the others leave it out.", "The hull is built from a list of measured and predicted phases of these elements, in the same method. Most of those were relaxed by a learned potential and then loosely by DFT, which in a few left the potential's cell as it was.", "In our tests the cohesive energies of 22 transition metals missed by 0.4 eV per atom on average, and a compound carries its elements' errors in proportion.", "The states at the Fermi level are averaged over about 0.1 eV.", "A label such as Al1 counts that element's sites, in the structure's order.", "The formation energy is relative to hcp Sc (ferromagnetic in r²SCAN, unlike the real metal; the moments lower that metal by about 40 meV per Sc atom), fcc Pt and fcc Al.", "Our list of phases has no other structure of this formula, so none was compared."], "structure": {"cell": {"a": 4.078, "b": 15.115, "c": 6.766}, "sites": [["Sc", "4c", 0, 0.3779, 0.25], ["Pt", "4c", 0, 0.7274, 0.25], ["Al", "4a", 0, 0, 0], ["Al", "4c", 0, 0.5655, 0.25], ["Al", "8f", 0, 0.1802, 0.0508]], "relaxed_in": "r²SCAN", "before_relaxation": {"source": "a calculated one from the Alexandria database", "space_group": "Cmcm", "cell": {"a": 4.12, "b": 15.176, "c": 6.771}, "sites": [["Sc", "4c", 0, 0.3768, 0.25], ["Pt", "4c", 0, 0.7258, 0.25], ["Al", "4a", 0, 0, 0], ["Al", "4c", 0, 0.5635, 0.25], ["Al", "8f", 0, 0.1799, 0.05]]}}, "values": {"formation_energy_eV_per_atom": -0.711, "energy_above_hull_meV_per_atom": 99, "cohesive_energy_eV_per_atom": 4.72, "band_gap_eV": 0.0, "states_at_fermi_level_per_eV_per_atom": 0.29, "unenhanced_sommerfeld_coefficient_mJ_per_K2_per_mol_of_atoms": 0.68, "density_g_per_cm3": 5.54, "volume_Å3_per_atom": 17.38, "magnetic_order": "none", "formation_energy_with_spin_orbit_eV_per_atom": -0.708, "band_gap_with_spin_orbit_eV": 0.0, "states_at_fermi_level_with_spin_orbit_per_eV_per_atom": 0.29, "dimensions_of_bonding": 3, "is_polar": false, "nearest_neighbours_Å": {"Pt–Al": 2.45, "Al–Al": 2.7, "Sc–Al": 2.84}, "neighbours": {"Sc": "13 Al at 2.84 to 3.49 Å and 2 Pt at 3.05 Å", "Pt": "7 Al (1 at 2.45, 2 at 2.47 and 4 at 2.55 Å) and 2 Sc at 3.05 Å", "Al1": "6 Al (2 at 2.75 and 4 at 2.83 Å) and 4 Sc at 3.23 Å", "Al2": "1 Pt at 2.45 Å, 8 Al (4 at 2.83 and 4 at 3.00 Å) and 3 Sc (1 at 2.84 and 2 at 3.49 Å)", "Al3": "3 Pt (1 at 2.47 and 2 at 2.55 Å), 6 Al at 2.70 to 3.01 Å and 3 Sc (2 at 3.01 and 1 at 3.28 Å)"}, "lowest_mixture_of_other_formulas": [{"formula": "Sc4Pt9Al24", "space_group": "P-1", "share_of_atoms": 0.685, "formation_energy_eV_per_atom": -0.949, "structure_is_by_analogy": true}, {"formula": "ScAl2", "space_group": "Fd-3m", "share_of_atoms": 0.167, "formation_energy_eV_per_atom": -0.53, "structure_is_from": "the Materials Project"}, {"formula": "ScAl3", "space_group": "Pm-3m", "share_of_atoms": 0.148, "formation_energy_eV_per_atom": -0.481, "structure_is_from": "the Materials Project"}], "energy_above_that_mixture_meV_per_atom": 99}, "notes_on_the_results": {"notes": ["No lower state came from starting with parallel or opposed spins."]}, "run_times": {"relaxation_and_ground_state": ["The learned potential PET-MAD, first guess at the structure, which DFT may not use (12 atoms): 15 s on 4 vCPUs (AMD EPYC).", "r²SCAN single point, 8 runs (12 atoms): from 10 s (48 k-points, spin-polarised) to 26 s (162 k-points, spin-polarised, light settings) on 4 vCPUs (AMD EPYC), summing to 2.0 min.", "r²SCAN single point, 5 runs: from 9 s (12 atoms, 480 k-points) to 19 s (24 atoms, 96 k-points, spin-polarised, light settings) on 16 vCPUs (AMD EPYC), summing to 65 s.", "r²SCAN relaxation, 2 runs (12 atoms, 5 steps): 10 s (200 k-points) and 16 s (480 k-points) on 16 vCPUs (AMD EPYC).", "r²SCAN single point with band energies (12 atoms, 240 k-points, bands at 217 k-points): 7 s on 16 vCPUs (AMD EPYC).", "r²SCAN single point with density of states (12 atoms, 135 k-points, 1,080-point k-mesh for the density of states): 6 s on 16 vCPUs (AMD EPYC).", "r²SCAN+SOC single point with density of states (12 atoms, 135 k-points, 1,080-point k-mesh for the density of states): 21 s on 16 vCPUs (AMD EPYC).", "Together these used 42 vCPU-minutes."]}}